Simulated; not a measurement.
{"formula": "Mg2Pd3Au4", "space_group": "C2/m", "property": "band gap", "method": {"name": "HSE06, without phonons or spin–orbit coupling", "program": "dft", "known_error": "In our tests HSE06 closed several narrow gaps, of up to 0.3 eV, and an optical one of 0.75 eV. A zero can also be false where the real crystal has a lower symmetry."}, "values": {"band_gap_eV": 0.0, "band_gap_with_spin_orbit_eV": null}, "structure": {"cell": {"a": 12.259, "b": 3.976, "c": 6.376, "beta": 108.76}, "sites": [["Mg", "4i", 0.3454, 0, 0.0058], ["Pd", "2a", 0, 0, 0], ["Pd", "4i", 0.1144, 0, 0.6757], ["Au", "4i", 0.2224, 0, 0.3169], ["Au", "4i", 0.4445, 0, 0.6651]], "relaxed_in": "r²SCAN", "starting_structure": "a calculated one from the Alexandria database"}, "ground_state": {"method": "r²SCAN", "program": "dft", "energy_above_hull_meV_per_atom": 64, "band_gap_eV": 0.0, "band_gap_with_spin_orbit_eV": 0.0, "magnetic_order": "none"}, "notes_on_the_results": {"notes": ["HSE06 with spin–orbit coupling wasn't run, since so plain a metal would have no gap with it either."]}, "run_times": {"this_property": ["HSE06 single point with band energies (9 atoms, 135 k-points, bands at 10 k-points): 56 s on 16 vCPUs (Intel Xeon)."]}}